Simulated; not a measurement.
{"formula": "CuAl", "space_group": "Pmma", "property": "surface energy and work function", "of": {"face": "(0 0 1)", "termination": "Cu, with Al at 0.54 Å beneath it as cut"}, "method": {"name": "r²SCAN on a slab", "program": "dft", "known_error": "In our r²SCAN tests, work functions were 0.2 eV too low on average and up to 0.7 (37 faces of 16 crystals), and five elements' mean surface energies within 21% of measurement; compounds' are untested."}, "notes": ["The surface stress is rough: in our test on one face of a metal, it went from 0.8 to 1.9 N/m with the mesh and the thickness.", "The cut breaks 34.3 Cu–Al (2.56 Å) and 17.2 Cu–Cu (2.70 Å) bonds per nm², for the two new faces together.", "The slab is bare and stoichiometric. A learned potential (PET-OMat) chose its cut and starting positions, from which r²SCAN relaxed it. A reconstruction may have been missed, and no other thickness was tried."], "caution": "The crystal's structure or ground state is in some doubt; see the notes after the results.", "structure": {"cell": {"a": 4.291, "b": 2.718, "c": 4.456}, "sites": [["Cu", "2e", 0.25, 0, 0.1839], ["Al", "2f", 0.25, 0.5, 0.6958]], "relaxed_in": "r²SCAN", "starting_structure": "a calculated one from the Alexandria database", "slab": {"atoms": 16, "thickness_A": 17.8, "surface_cell": {"a": 2.72, "b": 4.29, "gamma": 90.0}}}, "values": {"surface_energy_J_per_m2": 0.95, "work_function_eV": 4.35, "tensile_surface_stress_averaged_over_directions_N_per_m": 2.1, "outer_atoms_move_out_from_slab_middle_A": {"Cu": -0.2}}, "ground_state": {"method": "r²SCAN", "program": "dft", "energy_above_hull_meV_per_atom": 36, "magnetic_order": "none"}, "notes_on_the_results": {"notes": ["Another cut of this face gives 1.05 J/m².", "The remaining notes are on the crystal's structure and ground state.", "The crystal lies 36 meV per atom above another structure of this formula, a measured one (COD 9017528) in space group C2/m."]}, "run_times": {"this_property": ["The learned potential PET-OMat, first guess at the structure, which DFT may not use (4 atoms): 12 s on 4 vCPUs (AMD EPYC).", "The learned potential PET-OMat, screening and relaxations of candidate slabs, 3 runs (at most 112 atoms): from 18 s (1 face) to 1.9 min (12 faces) on 16 vCPUs, summing to 2.7 min.", "r²SCAN relaxation in a fixed cell, 4 runs (cell with vacuum): from 12 s (16 atoms, 126 k-points, 4 steps) to 22 s (20 atoms, 84 k-points, 4 steps) on 16 vCPUs (AMD EPYC), summing to 65 s.", "r²SCAN single point, 4 runs (cell with vacuum): from 16 s (16 atoms, 260 k-points) to 23 s (20 atoms, 180 k-points) on 16 vCPUs (AMD EPYC), summing to 78 s.", "r²SCAN single point, 3 runs (4 atoms): from 18 s (3,900 k-points) to 31 s (3,780 k-points) on 4 vCPUs (AMD EPYC), summing to 69 s.", "Together these used 86 vCPU-minutes.", "These runs were for 4 cuts of its faces together."]}}